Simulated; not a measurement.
{"formula": "CrF4", "space_group": "C2/c", "property": "band gap and magnetic moments under pressure", "method": {"name": "r²SCAN+U+rVV10 (U = 1 eV on Cr), from cells of slightly less and more volume with the shape and atoms relaxed, at 0 K", "program": "dft", "known_error": "In our tests of r²SCAN on nine mostly stiff crystals without moments, the gap's dE/d ln V was on average 1.0 eV from the measured one and its dE/dP 7 meV per GPa, though a soft crystal's error per GPa can be many times that, and those tests say nothing of a magnet's slopes."}, "notes": ["Its molecules, chains or layers are only weakly bound to one another, so the modulus, and any slope per GPa, is rough.", "The remaining notes are on the crystal's structure and ground state.", "In our tests on five chlorides and bromides, the gap in r²SCAN with a U was up to 1.5 eV too narrow. We have tested no fluoride, whose gap may be several eV too narrow.", "r²SCAN+U+rVV10 can choose the wrong magnetic order, or give one to a crystal that really has none."], "caution": "Some of these results are doubtful; see the notes after them.", "structure": {"cell": {"a": 14.182, "b": 9.485, "c": 7.118, "beta": 102.51}, "sites": [["Cr", "8f", 0.0028, 0.2398, 0.4971], ["Cr", "8f", 0.1913, 0.4978, 0.6156], ["F", "4e", 0, 0.3174, 0.25], ["F", "4e", 0, 0.8222, 0.25], ["F", "8f", 0.0664, 0.1008, 0.103], ["F", "8f", 0.0669, 0.4106, 0.6058], ["F", "8f", 0.109, 0.3503, -0.0011], ["F", "8f", 0.1143, 0.1683, 0.5101], ["F", "8f", 0.1855, 0.4298, 0.3617], ["F", "8f", 0.2098, 0.0976, 0.8906], ["F", "8f", 0.2443, 0.346, 0.7133]], "relaxed_in": "r²SCAN+U+rVV10 (U = 1 eV on Cr)", "starting_structure": "a measured one from the Crystallography Open Database"}, "values": {"gap_slope_with_pressure_meV_per_GPa": -9.8, "gap_slope_with_log_volume_eV": 0.23, "least_direct_gap_slope_with_log_volume_eV": 0.31, "log_moment_slope_with_log_volume": 0.03, "hydrostatic_bulk_modulus_GPa": 23.6}, "ground_state": {"method": "r²SCAN+U+rVV10", "program": "dft", "energy_above_hull_meV_per_atom": 0, "band_gap_eV": 1.32, "magnetic_order": "antiferromagnetic"}, "notes_on_the_results": {"notes": ["With 2% less and more volume (steps of 0.02 in ln V), and the shape and atoms relaxed, in the same magnetic order, the pressure changes by +0.52 and −0.42 GPa, which is a bulk modulus of 23.6 GPa. Each 1% of volume changes a by 0.43%, b by 0.40% and c by 0.16%, and the angles too.", "The r²SCAN+U+rVV10 gap changes by −4 meV when squeezed and by +5 meV when stretched, so dE/d ln V is 0.23 eV and dE/dP is −9.8 meV per GPa.", "The least direct gap changes by −6 meV when squeezed and by +6 meV when stretched, so its dE/d ln V is 0.31 eV and its dE/dP is −13.0 meV per GPa.", "The integral of the spin density's size, which is 0.44 μB per atom, changes by −0.06% when squeezed and by +0.05% when stretched, so d ln m/d ln V is 0.03.", "A slope of under 1 eV in the volume is within the method's error, so even its sign is unsure.", "The remaining notes are on the crystal's structure and ground state.", "Its volume ends 6% smaller than in the measured structure from which it began. The calculation leaves out thermal and zero-point expansion."]}, "run_times": {"this_property": ["r²SCAN+U+rVV10 relaxation in a fixed cell, 9 runs (40 atoms, 105 k-points, spin-polarised): from 99 s (2 steps) to 4.8 min (6 steps) on 16 vCPUs (AMD EPYC), summing to 30 min.", "r²SCAN+U+rVV10 single point with band energies, 3 runs (40 atoms, 105 k-points, bands at 46 k-points, spin-polarised): 73 s to 2.0 min each on 16 vCPUs (AMD EPYC), summing to 4.7 min.", "Together these used 9.3 vCPU-hours."]}}